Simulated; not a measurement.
{"formula": "ZnInGaTe3S", "space_group": "P1", "property": "surface energy and band edges", "of": {"face": "(0 1 0)", "terminations": ["Te, with Zn at 0.65 Å beneath it as cut", "Te, with In at 0.82 Å beneath it as cut"]}, "method": {"name": "r²SCAN+rVV10 on a slab", "program": "dft"}, "notes": ["The cut breaks 2.6 In–Te (2.80 Å) and 2.6 Zn–Te (2.65 Å) bonds per nm², for the two new faces together.", "The slab's two sides differ, so its energy and stress are their means, and any pair of numbers is in the order of the terminations.", "The slab is bare and stoichiometric. A learned potential (PET-OMat) chose its cut.", "The values leave out spin–orbit coupling.", "The remaining notes are on the crystal's structure and ground state.", "The gap in r²SCAN+rVV10 is typically 20 to 30% too narrow, by our tests.", "With spin–orbit coupling a gap in r²SCAN+rVV10 is usually too narrow, so it needn't be nearer the real one than the gap without."], "caution": "Some of these results are doubtful; see the notes after them.", "structure": {"cell": {"a": 5.995, "b": 6.001, "c": 7.109, "alpha": 113.42, "beta": 114.85, "gamma": 91.76}, "sites": [["Zn", "1a", 0, 0, 0], ["In", "1a", 0.4643, 0.4659, 0.9935], ["Ga", "1a", 0.6971, 0.2379, 0.473], ["Te", "1a", 0.0894, 0.6189, 0.7099], ["Te", "1a", 0.581, 0.062, 0.7119], ["Te", "1a", 0.8795, 0.8778, 0.2706], ["S", "1a", 0.3517, 0.3422, 0.2478]], "relaxed_in": "r²SCAN+rVV10", "starting_structure": "a calculated one from the Open Quantum Materials Database", "slab": {"atoms": 28, "thickness_A": 21.4, "surface_cell": {"a": 6.0, "b": 7.12, "gamma": 115.0}}}, "values": {"mean_surface_energy_J_per_m2": null, "ionisation_energy_eV": null, "electron_affinity_eV": null}, "ground_state": {"method": "r²SCAN+rVV10", "program": "dft", "energy_above_hull_meV_per_atom": 39, "magnetic_order": "none"}, "notes_on_the_results": {"notes": ["As cut, the slab has an electric field inside, from a polar cut or from charge that passes between its sides, and it wasn't relaxed. Another termination of this face needn't have one. Such a field tilts a slab's levels, and makes its energy depend on its thickness. So its figures are unreliable, and none is given as a value."], "on_the_method": {"known_error": "None applies, since it gives no value."}}, "run_times": {"this_property": ["The learned potential PET-OMat, first guess at the structure, which DFT may not use (7 atoms): 13 s on 4 vCPUs (Intel Xeon).", "The learned potential PET-OMat, screening and relaxations of candidate slabs, 6 runs (at most 128 atoms): from 55 s (1 face) to 3.3 min (13 faces) on 16 vCPUs (AMD EPYC), summing to 9.3 min.", "r²SCAN+rVV10 single point, 36 runs: from 8 s (14 atoms, 40 k-points) to 3.8 min (56 atoms, 50 k-points, cell with vacuum) on 16 vCPUs (AMD EPYC), summing to 38 min.", "r²SCAN+rVV10 single point, 5 runs (7 atoms): from 10 s to 15 s (both of those: 60 k-points) on 4 vCPUs, summing to 61 s.", "r²SCAN+rVV10 relaxation in a fixed cell, 2 runs (6 k-points, cell with vacuum): 52 s (42 atoms, 7 steps) and 1.7 min (56 atoms, 9 steps) on 16 vCPUs (AMD EPYC).", "r²SCAN+rVV10 single point with band energies (56 atoms, 8 k-points, bands at 17 k-points, cell with vacuum): 1.9 min on 16 vCPUs (AMD EPYC).", "r²SCAN+rVV10 single point with band energies, 2 runs (7 atoms, bands at 1 k-point): 12 s (45 k-points) and 21 s (100 k-points) on 4 vCPUs (AMD EPYC).", "HSE06 single point with band energies (7 atoms, 100 k-points, bands at 4 k-points): 26 s on 16 vCPUs (AMD EPYC).", "HSE06 single point (42 atoms, 4 k-points, cell with vacuum): 1.9 min on 16 vCPUs (AMD EPYC).", "Together these used 15 vCPU-hours.", "These runs were for 11 cuts of its faces together."]}}